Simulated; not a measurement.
{"reaction": "[Ni(H₂O)₆]²⁺ + C₃H₆NO₃⁻ ⇌ [Ni(C₃H₆NO₃)(H₂O)₄]⁺ + 2 H₂O", "what": "Binding of C₃H₆NO₃⁻, to give Ni(II) with 1 × L-serinate, at a net charge of +1", "ligand": {"name": "L-serinate", "as_a_neutral_molecule": "C₃H₇NO₃", "SMILES_without_its_movable_protons,_and_with_its_donors_numbered": "[NH2:1][C@@H](C[O-:4])C([O-:2])=[O:3]"}, "about": "An equilibrium in water at 25 °C and infinite dilution, of the sort that decides what wet etches, cleans and polishes dissolve and keep in solution. A complex here has one central atom, and is given in its lowest form found, with whatever number of bound waters that has. Ions and ligands are crossed to fill series, so many of these species would really precipitate, polymerise or react further, or form too slowly to be seen, and none of that is considered.", "series": ["Binding of C₃H₆NO₃⁻, to give M(II) with 1 × L-serinate, at a net charge of +1", "Binding of L, with a charge of −1, to give Ni(II) with 1 × L, at a net charge of +1", "Binding of C₃H₆NO₃⁻, to give Ni(II) with n × L-serinate, at a net charge of +2 − n"], "method": {"solvent": "There are two models of the water, both inside a continuum. The fuller one gives each solute 12 explicit outer waters, beyond any that are bound to its centre. The other has no outer waters. The continuum has no hydrogen bonds, and hydrates small or highly charged ions too weakly, so without outer waters a reaction that neutralises charge is often too favourable by many powers of ten.", "structures": "The learned potential OrbMol-v2, with a cheap continuum and corrections from DFT, searched the number of bound waters, the donors, the protons' places, the shape and the conformation. The lowest forms were then relaxed in B3LYP-D4 by PySCF, in C-PCM water with SMD's radii, with def2-SVP on H to F, def2-TZVP on heavier atoms (less the main groups' f functions), and diffuse functions on N, chalcogens and halogens. They were ranked by their free energy in ωB97M-V, the main method, less 8 kJ/mol for each bound water, which is our estimate of its gain from outer waters. The lowest was given outer waters, as were any close second and any likely form with one or two more bound waters, which may last only among outer ones. The lowest of those was then taken, by that method and the potential's vibrations, or by DFT's own where those were in doubt. It's used in every method. The model with no outer waters uses the form from which that cluster was begun, which needn't be its own lowest. Except under its clusters, a species is described below as it is with no outer waters.", "outer_waters": "The learned potential searched about 250 arrangements of the outer waters on that form, and B3LYP-D4 relaxed the whole of the likeliest cluster in which the solute keeps its protons and ligands. Its vibrations are from one-sided differences of DFT's forces, less the potential's estimate of their anharmonic error. A solute X has the chemical potential of X(H₂O)₁₂, less that of (H₂O)₁₂ at a twelfth of the liquid's concentration. One minimum so stands for the liquid's many arrangements. Bound waters may come off as it relaxes, which leaves more than 12 outer ones, and those further ones are subtracted at water's own chemical potential. The solute's conformation isn't searched again among the waters, so it may keep an inner hydrogen bond that they would really open. A free ligand, or an ion with only water's ligands, usually has the mean of two or three independent searches. Any CCSD(T) value with outer waters is ωB97M-V's, plus what CCSD(T) changes in the reaction without them, in which each proton is for this counted as H₃O⁺ less H₂O. There is none if a species has another form among the waters.", "free_energies": "All methods share the terms for nuclear motion: a rigid rotor with B3LYP-D4's unscaled harmonic vibrations, from differences of its forces, with Grimme's free-rotor entropy for modes under about 100 cm⁻¹. Small imaginary wavenumbers, which waters' nearly free turns often give, count as real. The terms include the spin's multiplicity and the symmetry number, which for a complex and its clusters is that of its donors on the nearest ideal polyhedron, halved if it's chiral and its ligand isn't. A linear complex has the whole molecule's, if that is larger. Other forms, conformers and orbital degeneracy aren't counted. Solutes are at 1 mol/L, and water is the pure liquid.", "energies": "Final energies are single points by PySCF, in the def2-TZVPD basis with density fitting, in SMD's continuum of water at 25 °C, with SMD18's radii for Br and I and at least 2 Å for each metal. Elements past Kr have def2's scalar-relativistic core potentials, and there is no other relativity, no spin–orbit coupling and no counterpoise correction. The second continuum is C-PCM, with 1.2 times the van der Waals radii (1.32 Å for H, and at least 2.4 Å for metals) and no surface tensions. The values in a vacuum are on the same structures. There most ions with two or more negative charges don't bind their last electrons, which only the basis holds in. Open shells are unrestricted. Several fillings of the centre's open shell were tried where its levels lie close. ", "water": "With outer waters, a water molecule's chemical potential is the step from (H₂O)₁₂ to (H₂O)₁₃, by the means of about 16 searches of each. Without them, it's that of one molecule in the continuum, at 55.34 mol/L.", "properties": "Charges, spins and Wiberg's bond orders are of ωB97M-V's orbitals in SMD, in intrinsic atomic orbitals that are built on the free atoms' Hartree–Fock orbitals. The frontier levels are that calculation's too, where the lowest empty one is often a diffuse state, and the dipole is about the centre of mass.", "tests": "Of 464 species that were searched again with twice the starts, 13 came out over 14 kJ/mol lower with outer waters, which is 2.5 powers of ten in a constant, and 13 as much higher. The largest fall was 25 kJ/mol. Of 925 searches of outer waters on ions that had several, 1 ended over 25 kJ/mol above their middle one, or the lower of two. Such a stray is left out, but wouldn't be noticed in a complex with a ligand, which nearly always has only one. In 189 reactions with no outer waters, ωB97M-V/def2-QZVPPD was 2.9 kJ/mol from the main method on average (4.2% of their free energies' mean size). In 189 reactions with no outer waters, ωB97M-V by Psi4 was 0.9 kJ/mol from the main method on average (1.3% of their free energies' mean size).", "runs": "The runs below include those on rival forms, whose warnings needn't apply to the forms that are used."}, "results": [{"model": "with 12 outer waters", "equation": "[Ni(H₂O)₆]²⁺ + C₃H₆NO₃⁻ ⇌ [Ni(C₃H₆NO₃)(H₂O)₄]⁺ + 2 H₂O", "known_error": "Against 553 binding constants that were measured, or follow from measured constants, ωB97M-V's values with 12 outer waters were 2.5 powers of ten off on average (50% of their mean size), with a mean error of +1.8. The other methods' average misses were: PBE0-D3(BJ) 3.3, r²SCAN-D4 2.9, CCSD(T) 2.5 (on 131). Between like-charged cases that differ only in the ion or the ligand, the 2741 changes were off by 67% of their measured mean size, and 92% of the 1754 of a power of ten or more had the right sign. Within one oxidation state, the 2708 changes were off by 67% of their measured mean size, and 92% of the 1736 of a power of ten or more had the right sign. The check of ωB97M-V, whose marks were 2 powers of ten, 50% and 85%, was missed. For the 172 with a ligand that we class, like this one, as binding by two donors, the mean error was +2.3, with a standard deviation of 1.8. For the 137 with this case's charges, the mean error was +1.3, with a standard deviation of 2.0. For the 43 with this ion, the mean error was +3.4, with a standard deviation of 2.5. For the 3 with this ligand, the mean error was +3.3.", "scatter": "Independent searches of one solute's outer waters scatter by about 6 kJ/mol, which here is a standard deviation of about 1.3 in the value.", "log₁₀ K of binding": {"ωB97M-V": 10.5, "PBE0-D3(BJ)": 12.0, "r²SCAN-D4": 11.5}, "agreement": "The 3 methods agree in sign, and span 1.5, or 14% of ωB97M-V's value. They share the structures and the model of the water, whose errors aren't in that spread."}, {"model": "with no outer waters", "equation": "[Ni(H₂O)₆]²⁺ + C₃H₆NO₃⁻ ⇌ [Ni(C₃H₆NO₃)(H₂O)₄]⁺ + 2 H₂O", "known_error": "Against 553 binding constants that were measured, or follow from measured constants, ωB97M-V's values with no outer waters were 9.3 powers of ten off on average (185% of their mean size), with a mean error of +9.3. The other methods' average misses were: PBE0-D3(BJ) 10.0, r²SCAN-D4 10.1, LC-ωPBE-D3(BJ) 10.4, CCSD(T) 9.1 (on 188). Between like-charged cases that differ only in the ion or the ligand, the 2741 changes were off by 121% of their measured mean size, and 93% of the 1754 of a power of ten or more had the right sign. Within one oxidation state, the 2708 changes were off by 120% of their measured mean size, and 93% of the 1736 of a power of ten or more had the right sign. The check of ωB97M-V, whose marks were 2 powers of ten, 50% and 85%, was missed. For the 172 with a ligand that we class, like this one, as binding by two donors, the mean error was +9.8, with a standard deviation of 4.6. For the 137 with this case's charges, the mean error was +7.7, with a standard deviation of 4.2. For the 43 with this ion, the mean error was +9.3, with a standard deviation of 5.4. For the 3 with this ligand, the mean error was +8.5.", "log₁₀ K of binding": {"ωB97M-V": 14.4, "PBE0-D3(BJ)": 15.2, "r²SCAN-D4": 15.1, "LC-ωPBE-D3(BJ)": 16.1}, "agreement": "The 4 methods agree in sign, and span 1.7, or 12% of ωB97M-V's value. They share the structures and the model of the water, whose errors aren't in that spread.", "in_another_continuum": {"ωB97M-V in C-PCM": 18.8}}], "free_energy's_parts_kJ_per_mol": {"ωB97M-V energy in a vacuum": -833.8, "ωB97M-V SMD solvation": 756.2, "B3LYP-D4 nuclear motion, with spin and symmetry": -4.3, "total with no outer waters": -81.9, "ωB97M-V change to the model with outer waters": 22.2, "total with 12 outer waters": -59.7}, "species": [{"species": "[Ni(H₂O)₆]²⁺", "spin": "triplet", "spins_tried": ["triplet"], "ωB97M-V_⟨S²⟩": 2.003, "coordination_number": 6, "shape": "octahedral", "bonds_to_the_centre": [{"donor": "H₂O", "B3LYP-D4_lengths_Å": [2.083, 2.084, 2.085, 2.086, 2.086, 2.088], "ωB97M-V_bond_orders": [0.17, 0.17, 0.17, 0.17, 0.17, 0.16]}], "ωB97M-V_charges_e": {"Ni": 1.42, "H₂O, on average": 0.1}, "ωB97M-V_spin_on_the_centre": 1.78, "most_positive_proton": {"on": "O", "ωB97M-V_charge_e": 0.436, "B3LYP-D4_bond_length_Å": 0.972}, "ωB97M-V_levels_eV": {"highest filled": -11.33, "lowest empty": 0.349}, "ωB97M-V_dipole_D": 3.65, "ωB97M-V_SMD_solvation_energy_kJ_per_mol": -916.6, "B3LYP-D4_zero_point_energy_kJ_per_mol": 390.5, "B3LYP-D4_symmetric_stretch_of_the_bonds_to_the_centre_cm⁻¹": 361, "symmetry_number": 24, "searched": {"relaxations by the learned potential": 264, "constitutions ranked by DFT": 7, "forms that DFT began to relax": 5}, "its_clusters_with_outer_waters": [{"hydrogen_bonds_given_to_the_outer_waters": 12, "hydrogen_bonds_taken_from_them": 6, "ωB97M-V_charge_on_them_e": 0.51, "B3LYP-D4_bonds_to_the_centre_Å": {"H₂O": [2.1, 2.103, 2.104, 2.112, 2.113, 2.114]}, "ωB97M-V_chemical_potential_less_that_with_no_outer_waters_kJ_per_mol": -19.2}, {"hydrogen_bonds_given_to_the_outer_waters": 12, "hydrogen_bonds_taken_from_them": 5, "ωB97M-V_charge_on_them_e": 0.55, "B3LYP-D4_bonds_to_the_centre_Å": {"H₂O": [2.098, 2.099, 2.101, 2.102, 2.119, 2.124]}, "ωB97M-V_chemical_potential_less_that_with_no_outer_waters_kJ_per_mol": -19.9}, {"hydrogen_bonds_given_to_the_outer_waters": 12, "hydrogen_bonds_taken_from_them": 5, "ωB97M-V_charge_on_them_e": 0.56, "B3LYP-D4_bonds_to_the_centre_Å": {"H₂O": [2.079, 2.094, 2.108, 2.108, 2.121, 2.14]}, "ωB97M-V_chemical_potential_less_that_with_no_outer_waters_kJ_per_mol": -19.3}]}, {"species": "C₃H₆NO₃⁻", "spin": "singlet", "the_ligands'_movable_protons_are_on": {"alcohol O": 1}, "most_positive_proton": {"on": "O", "ωB97M-V_charge_e": 0.382, "B3LYP-D4_bond_length_Å": 0.977}, "ωB97M-V_most_negative_donor's_charge_e": -0.78, "ωB97M-V_levels_eV": {"highest filled": -9.376, "lowest empty": 1.134}, "ωB97M-V_dipole_D": 9.94, "ωB97M-V_SMD_solvation_energy_kJ_per_mol": -302.2, "B3LYP-D4_zero_point_energy_kJ_per_mol": 261.7, "symmetry_number": 1, "searched": {"relaxations by the learned potential": 352, "constitutions ranked by DFT": 6, "forms that DFT began to relax": 11}, "its_clusters_with_outer_waters": [{"hydrogen_bonds_given_to_the_outer_waters": 1, "hydrogen_bonds_taken_from_them": 7, "ωB97M-V_charge_on_them_e": -0.46, "ωB97M-V_chemical_potential_less_that_with_no_outer_waters_kJ_per_mol": -17.2}, {"hydrogen_bonds_given_to_the_outer_waters": 2, "hydrogen_bonds_taken_from_them": 6, "ωB97M-V_charge_on_them_e": -0.38, "ωB97M-V_chemical_potential_less_that_with_no_outer_waters_kJ_per_mol": -5.8}, {"hydrogen_bonds_given_to_the_outer_waters": 2, "hydrogen_bonds_taken_from_them": 7, "ωB97M-V_charge_on_them_e": -0.45, "ωB97M-V_chemical_potential_less_that_with_no_outer_waters_kJ_per_mol": -11.1}]}, {"species": "[Ni(C₃H₆NO₃)(H₂O)₄]⁺", "spin": "triplet", "spins_tried": ["triplet"], "ωB97M-V_⟨S²⟩": 2.003, "coordination_number": 6, "shape": "octahedral", "opposite_each_other": ["H₂O and H₂O", "H₂O and amine N of C₃H₆NO₃", "H₂O and carboxyl O of C₃H₆NO₃"], "bonds_to_the_centre": [{"donor": "carboxyl O of C₃H₆NO₃", "B3LYP-D4_lengths_Å": [2.033], "ωB97M-V_bond_orders": [0.2]}, {"donor": "amine N of C₃H₆NO₃", "B3LYP-D4_lengths_Å": [2.074], "ωB97M-V_bond_orders": [0.23]}, {"donor": "H₂O", "B3LYP-D4_lengths_Å": [2.103, 2.114, 2.116, 2.128], "ωB97M-V_bond_orders": [0.17, 0.15, 0.15, 0.15]}], "ωB97M-V_charges_e": {"Ni": 1.37, "C₃H₆NO₃": -0.65, "H₂O, on average": 0.07}, "ωB97M-V_spin_on_the_centre": 1.75, "the_ligands'_movable_protons_are_on": {"alcohol O": 1}, "most_positive_proton": {"on": "O", "ωB97M-V_charge_e": 0.433, "B3LYP-D4_bond_length_Å": 0.971}, "ωB97M-V_levels_eV": {"highest filled": -9.682, "lowest empty": 0.54}, "ωB97M-V_dipole_D": 16.92, "ωB97M-V_SMD_solvation_energy_kJ_per_mol": -401.0, "B3LYP-D4_zero_point_energy_kJ_per_mol": 533.9, "symmetry_number": 1, "searched": {"relaxations by the learned potential": 220, "constitutions ranked by DFT": 32, "forms that DFT began to relax": 9}, "other_forms": [{"form": "[Ni(C₃H₆NO₃)(H₂O)₃]⁺", "spin": "triplet", "shape": "octahedral", "donors": {"amine N of C₃H₆NO₃": 1, "alcohol OH of C₃H₆NO₃": 1, "carboxyl O of C₃H₆NO₃": 1, "H₂O": 3}, "the_ligands'_movable_protons_are_on": {"alcohol O, bound to the centre": 1}, "free_energy_above_it_with_no_outer_waters_kJ_per_mol": {"ωB97M-V": -2.5, "PBE0-D3(BJ)": 0.2, "r²SCAN-D4": 0.4, "LC-ωPBE-D3(BJ)": -4.6}}], "B3LYP-D4_harmonic_wavenumbers_cm⁻¹": "51 85 92 104 110 120 132 141 144 154 175 179 181 194 234 242 258 263 285 324 330 332 342 376 441 447 455 463 493 559 571 574 578 588 600 680 821 856 918 928 998 1053 1075 1135 1162 1229 1266 1322 1366 1403 1438 1468 1576 1579 1587 1597 1603 1628 3044 3091 3108 3333 3486 3555 3752 3752 3754 3795 3800 3825 3827 3829", "B3LYP-D4_atoms_Å": "Ni 0.000 0.000 0.000; N 0.654 1.681 1.024; C -0.154 2.861 0.636; C 0.615 3.824 -0.262; O 0.854 3.220 -1.537; C -1.476 2.431 -0.043; O -1.581 1.211 -0.407; O -2.355 3.294 -0.211; H 0.530 1.492 2.021; H 1.652 1.862 0.894; H -0.430 3.436 1.532; H 1.570 4.087 0.222; H 0.021 4.742 -0.388; O -0.769 -1.660 -1.064; O 0.969 0.553 -1.783; O -1.038 -0.778 1.686; O 1.629 -1.219 0.572; H 1.410 3.805 -2.074; H -1.584 -2.018 -0.675; H -0.996 -1.451 -1.984; H 1.036 1.542 -1.786; H 1.881 0.225 -1.826; H -1.745 -0.182 1.986; H -0.476 -0.916 2.466; H 1.722 -2.008 0.014; H 2.494 -0.779 0.534", "forms_compared_with_outer_waters": {"about": "Each is from its own search, and as DFT left it. Their free energies are by ωB97M-V and the learned potential's vibrations, and are unsure by about 10 kJ/mol. ", "forms": [{"form": "[Ni(C₃H₆NO₃)(H₂O)₄]⁺", "spin": "triplet", "shape": "octahedral", "donors": {"amine N of C₃H₆NO₃": 1, "carboxyl O of C₃H₆NO₃": 1, "H₂O": 4}, "the_ligands'_movable_protons_are_on": {"alcohol O": 1}, "free_energy_kJ_per_mol": 0}, {"form": "[Ni(C₃H₆NO₃)(H₂O)₃]⁺", "spin": "triplet", "shape": "octahedral", "donors": {"amine N of C₃H₆NO₃": 1, "alcohol OH of C₃H₆NO₃": 1, "carboxyl O of C₃H₆NO₃": 1, "H₂O": 3}, "the_ligands'_movable_protons_are_on": {"alcohol O, bound to the centre": 1}, "free_energy_kJ_per_mol": 13}]}, "its_clusters_with_outer_waters": [{"hydrogen_bonds_given_to_the_outer_waters": 8, "hydrogen_bonds_taken_from_them": 7, "ωB97M-V_charge_on_them_e": 0.18, "B3LYP-D4_bonds_to_the_centre_Å": {"carboxyl O of C₃H₆NO₃": [2.037], "amine N of C₃H₆NO₃": [2.089], "H₂O": [2.108, 2.109, 2.128, 2.149]}, "ωB97M-V_chemical_potential_less_that_with_no_outer_waters_kJ_per_mol": -26.7}], "the_first_cluster's_B3LYP-D4_atoms_Å": "Ni 0.000 0.000 0.000; N 0.993 1.667 0.775; C 0.657 2.886 0.003; C 1.844 3.366 -0.840; O 2.309 2.385 -1.764; C -0.591 2.661 -0.868; O -0.988 1.458 -1.023; O -1.159 3.646 -1.378; H 0.676 1.770 1.740; H 2.004 1.530 0.823; H 0.414 3.713 0.687; H 2.676 3.602 -0.159; H 1.562 4.286 -1.372; O -1.143 -1.540 -0.970; O 1.329 -0.174 -1.628; O -1.457 0.098 1.548; O 1.112 -1.387 1.133; H 1.883 2.514 -2.657; H -1.960 -1.721 -0.449; H -1.492 -1.132 -1.800; H 1.827 0.675 -1.666; H 1.994 -0.912 -1.582; H -1.824 1.017 1.682; H -1.053 -0.182 2.406; H 1.024 -2.275 0.715; H 2.077 -1.161 1.075; O 0.692 -3.529 -0.535; H 0.347 -4.417 -0.356; H -0.066 -2.990 -0.858; O 1.062 2.595 -4.109; H 1.639 2.759 -4.870; H 0.726 1.669 -4.228; O 0.033 -0.878 3.609; H 0.538 -1.226 2.839; H -0.322 -1.659 4.060; O 3.738 -0.830 0.829; H 4.053 -0.041 0.313; H 4.381 -0.968 1.539; O 4.578 1.253 -0.697; H 3.826 1.649 -1.194; H 5.191 0.936 -1.376; O -3.429 -1.422 0.533; H -3.865 -2.058 1.120; H -2.822 -0.880 1.098; O -2.315 0.093 -2.905; H -1.894 0.762 -2.311; H -3.237 0.058 -2.574; O 3.024 -2.291 -1.451; H 2.307 -2.898 -1.168; H 3.428 -1.979 -0.613; O 0.217 -0.007 -4.163; H -0.746 -0.033 -4.001; H 0.603 -0.173 -3.272; O -2.503 2.546 1.803; H -3.129 2.628 2.538; H -3.042 2.693 0.982; O -4.580 0.294 -1.287; H -5.530 0.146 -1.409; H -4.293 -0.349 -0.594; O -3.827 2.908 -0.568; H -3.018 3.142 -1.068; H -4.075 2.004 -0.865"}], "run_times": ["a search by a learned potential (OrbMol-v2, with a cheap continuum), with single points by B3LYP-D4 in C-PCM water in PySCF, 3 runs (3 to 19 atoms): 18 to 171 s each on 8 vCPUs (AMD EPYC, Intel Xeon).", "relaxation of the likeliest forms by B3LYP-D4 in C-PCM water, in PySCF (19 atoms): 481 s on 8 vCPUs (AMD EPYC).", "a search by a learned potential (OrbMol-v2, with a cheap continuum), with single points and forces by B3LYP-D4 in C-PCM water in PySCF, 2 runs (13 to 19 atoms): 180 to 189 s each on 8 vCPUs (AMD EPYC).", "relaxation of the likeliest forms by B3LYP-D4 in C-PCM water, in PySCF, 3 runs (3 to 13 atoms): 17 to 262 s each on 4 vCPUs (AMD EPYC).", "vibrations by B3LYP-D4 in C-PCM water, in PySCF, 2 runs (3 to 13 atoms): 5 to 291 s each on 4 vCPUs (AMD EPYC).", "def2-TZVPD single points in PySCF, in four functionals in SMD water, and in ωB97M-V also in C-PCM and a vacuum, 12 runs (3 to 26 atoms): 11 to 2,033 s each on 4 vCPUs (AMD EPYC, Intel Xeon).", "vibrations by B3LYP-D4 in C-PCM water, in PySCF, 3 runs (19 to 26 atoms): 258 to 1,592 s each on 16 vCPUs (AMD EPYC, Intel Xeon).", "a search of outer waters by a learned potential (OrbMol-v2, with a cheap continuum), 8 runs (49 to 62 atoms): 512 to 1,473 s each on 32 vCPUs (AMD EPYC, Intel Xeon).", "relaxation with outer waters by B3LYP-D4 in C-PCM water, in PySCF, 6 runs (49 to 55 atoms): 456 to 1,260 s each on 16 vCPUs (AMD EPYC, Intel Xeon).", "vibrations with outer waters by B3LYP-D4 in C-PCM water, in PySCF, 20 runs (49 to 62 atoms): 897 to 2,674 s each on 32 vCPUs (AMD EPYC, Intel Xeon).", "def2-TZVPD single points in PySCF, in three functionals in SMD water, 6 runs (49 to 55 atoms): 690 to 1,486 s each on 16 vCPUs (AMD EPYC, Intel Xeon).", "a search by a learned potential (OrbMol-v2, with a cheap continuum), with single points and forces by B3LYP-D4 in C-PCM water in PySCF (29 atoms): 922 s on 16 vCPUs (AMD EPYC).", "relaxation of the likeliest forms by B3LYP-D4 in C-PCM water, in PySCF (29 atoms): 927 s on 16 vCPUs (AMD EPYC).", "def2-TZVPD single points in PySCF, in four functionals in SMD water, and in ωB97M-V also in C-PCM and a vacuum (29 atoms): 1,319 s on 8 vCPUs (AMD EPYC).", "relaxation with outer waters by B3LYP-D4 in C-PCM water, in PySCF, 2 runs (59 to 62 atoms): 1,092 to 1,692 s each on 32 vCPUs (AMD EPYC, Intel Xeon).", "def2-TZVPD single points in PySCF, in three functionals in SMD water, 2 runs (59 to 62 atoms): 1,149 to 1,458 s each on 32 vCPUs (AMD EPYC)."]}